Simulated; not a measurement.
{"formula": "FeSi2", "space_group": "Cmce", "property": "lattice thermal conductivity", "of": {"temperature_K": 300}, "method": {"name": "the phonons' Boltzmann equation with three-phonon, four-phonon and isotope scattering, and wave-like tunnelling between branches, on forces from r²SCAN", "program": "The DFT code, phono3py 4.13 and FourPhonon 1.3, with our own scripts for the force constants", "known_error": "In our test of r²SCAN near 300 K on 44 crystals that are bonded in three dimensions, it lay typically 13% above single crystals' measured values and 50% above polycrystals', and one in ten was off by a factor of 2."}, "notes": ["The conductivity is a mean over directions, for the perfect lattice as it is at 0 K, whether or not that survives to this temperature.", "The force constants were fitted to the forces in 58 randomly displaced supercells, with Born charges found by perturbation theory with r²SCAN.", "The strongest bonds set the cubic forces' share, which says little of a loosely held atom.", "The carriers' medians are weighted by the heat that each mode carries, and that of the free path needn't be the product of the other two. These medians follow whichever modes still carry the heat, so more scattering can raise them.", "Branches are counted from the lowest at each wavevector.", "The phonons' mesh has 250 wavevectors, and a listed mode's share of the heat is that of all its equivalent wavevectors together. The modes nearest Γ also stand for the longer waves that the mesh misses, so their shares, and those of the lowest frequencies, depend on the mesh.", "Tunnelling between branches is in the conductivity, and is left out of the shares of the heat and of the medians.", "The grains' walls are taken to scatter every phonon.", "An element's sites are numbered in the order in which the structure lists them.", "Wavevectors q are in the reciprocal axes of the conventional cell.", "The remaining notes are on the crystal's structure and ground state.", "In an intermetallic compound, boride, carbide or silicide of a transition metal, the gap in r²SCAN can be too wide as well as too narrow."], "structure": {"cell": {"a": 9.815, "b": 7.704, "c": 7.755}, "sites": [["Fe", "8d", 0.2168, 0, 0], ["Fe", "8f", 0, 0.1932, 0.1878], ["Si", "16g", 0.1267, 0.0444, 0.727], ["Si", "16g", 0.1282, 0.2265, 0.4506]], "relaxed_in": "r²SCAN", "starting_structure": "a measured one from the Crystallography Open Database"}, "values": {"conductivity_W_per_m_K": 27, "conductivity_by_axis_W_per_m_K": {"a": 27, "b": 27, "c": 27}, "isotopically_pure_conductivity_W_per_m_K": 28, "conductivity_in_100_nm_grains_W_per_m_K": 16, "frequency_below_which_heat_is_carried_in_100_nm_grains_cm-1": {"50%": 169, "90%": 326}, "percent_of_heat_by_the_lowest_three_branches_in_100_nm_grains": 47, "lattice_thermal_diffusivity_mm2_per_s": 9.9, "isochoric_heat_capacity_MJ_per_m3_K": 2.72, "heat_carriers": {"median_free_path_nm": 54, "median_speed_km_per_s": 4.8, "median_lifetime_ps": 11, "percent_of_heat_capacity_that_carries_half_the_heat": 1.9}, "frequency_below_which_heat_is_carried_cm-1": {"50%": 137, "90%": 297}, "percent_of_heat_by_frequency_cm-1": {"0 to 50": 7, "50 to 100": 26, "100 to 150": 24, "150 to 200": 17, "200 to 250": 9, "250 to 300": 8, "300 to 350": 6, "over 350": 4}, "percent_of_heat_by_branch": {"1": 19, "2": 20, "3": 22, "4": 5, "5": 5, "6": 2, "7 to 72": 27}, "modes_that_carry_the_most_heat": [{"branch": 3, "at": "q = (1/5, 1/5, 1/5)", "equivalent_wavevectors": 8, "frequency_cm-1": 119, "speed_km_per_s": 8.0, "lifetime_ps": 16, "percent_of_heat": 2.5}, {"branch": 3, "at": "q = (1/5, 0, 0)", "equivalent_wavevectors": 2, "frequency_cm-1": 57, "speed_km_per_s": 8.2, "lifetime_ps": 50, "percent_of_heat": 2.1}, {"branch": 3, "at": "q = (1/5, 1/5, 0)", "equivalent_wavevectors": 4, "frequency_cm-1": 95, "speed_km_per_s": 8.3, "lifetime_ps": 22, "percent_of_heat": 2.1}, {"branch": 3, "at": "q = (0, 1/5, 1/5)", "equivalent_wavevectors": 4, "frequency_cm-1": 108, "speed_km_per_s": 8.5, "lifetime_ps": 20, "percent_of_heat": 2.0}, {"branch": 3, "at": "q = (1/5, 0, 1/5)", "equivalent_wavevectors": 4, "frequency_cm-1": 93, "speed_km_per_s": 8.2, "lifetime_ps": 20, "percent_of_heat": 1.8}, {"branch": 3, "at": "q = (0, 0, 1/5)", "equivalent_wavevectors": 2, "frequency_cm-1": 76, "speed_km_per_s": 8.7, "lifetime_ps": 27, "percent_of_heat": 1.7}, {"branch": 3, "at": "q = (0, 1/5, 0)", "equivalent_wavevectors": 2, "frequency_cm-1": 77, "speed_km_per_s": 8.7, "lifetime_ps": 25, "percent_of_heat": 1.7}, {"branch": 2, "at": "q = (1/5, 0, 0)", "equivalent_wavevectors": 2, "frequency_cm-1": 36, "speed_km_per_s": 5.2, "lifetime_ps": 94, "percent_of_heat": 1.6}], "heat_capacity_weighted_anharmonic_linewidth_percent_of_frequency": 0.32, "cubic_forces_at_classical_thermal_displacements_percent_of_harmonic": 12, "four_phonon_percent_of_heat_carrying_phonons_scattering": 3, "tunnelling_percent_of_conductivity": 3}, "measured": ["Measured: thermal conductivity 4 W/(m K) (300 K).", "Measured: thermal conductivity 11.7 W/(m K) (298 K).", "Measured: thermal conductivity 4 W/(m K) (β, 300 K, lattice part, n-type).", "Measured: thermal conductivity 4 W/(m K) (β, 300 K, lattice part).", "Measured: thermal conductivity 12.2 W/(m K) (polycrystal, 293 K).", "Measured: thermal conductivity 12 W/(m K) (ceramic, 293 K)."], "ground_state": {"method": "r²SCAN", "program": "dft", "energy_above_hull_meV_per_atom": 0, "magnetic_order": "none"}, "notes_on_the_results": {"notes": ["The conductivity would be 3% higher without four-phonon scattering, and unchanged in the relaxation-time approximation.", "Our own correction for the longest sound waves, which phono3py's mesh samples poorly, gives 11% of the conductivity.", "Tunnelling isn't calculated again for the mean values without four-phonon scattering, with one isotope of each element and in grains, but is held at 0.73 W/(m K).", "By the fitted force constants, the lowest optical mode at Γ is 190 cm⁻¹, with 60% of its kinetic energy on Fe (52% on Fe2) and 40% on Si (25% on Si2 and 15% on Si1); and the lowest mode of the waves that double the cell, at q = (0, 0, 1/2), is 108 cm⁻¹, moving the atoms mostly along a, with 52% of its kinetic energy on Si (27% on Si1 and 26% on Si2) and 48% on Fe (24% on Fe2 and 23% on Fe1).", "A separate calculation of its harmonic spectrum, by frozen waves, found no imaginary mode at its own wavevectors."]}, "run_times": {"this_property": ["Drawing of randomly displaced supercells: 3 s on 4 vCPUs (AMD EPYC).", "r²SCAN single point, 62 runs: from 15 s (72 atoms, 2×2×2 k-mesh) to 89 s (120 atoms, 18 k-points) on 16 vCPUs, summing to 31 min.", "r²SCAN DFPT permittivity and Born charges with their ground state (24 atoms, 72 k-points, further k-points of its own for the field's response): 58 s on 16 vCPUs (AMD EPYC).", "phono3py and FourPhonon, phonon Boltzmann transport with three-phonon scattering and randomly sampled four-phonon processes, after a fit of force constants to given forces (24 atoms, 250 three-phonon q-points): 3.1 min on 16 vCPUs (Intel Xeon).", "Together these used 9.3 vCPU-hours."]}}